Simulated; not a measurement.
{"formula": "CaPd(CO3)2", "space_group": "R-3", "property": "lattice thermal conductivity", "of": {"temperature_K": 300}, "method": {"name": "the phonons' Boltzmann equation with three-phonon, four-phonon and isotope scattering but none by spins, and wave-like tunnelling between branches, on forces from r²SCAN", "program": "The DFT code, phono3py 4.13 and FourPhonon 1.3, with our own scripts for the force constants", "known_error": "In our test of r²SCAN near 300 K on 44 crystals that are bonded in three dimensions, it lay typically 13% above single crystals' measured values and 50% above polycrystals', and one in ten was off by a factor of 2. None of those was a metal or a magnet, or held hydrogen."}, "notes": ["The crystal is taken as perfectly ordered, and any mixing of its elements on one kind of site, as in a solid solution, would usually lower the conductivity, and greatly if their masses differ widely.", "The conductivity is a mean over directions, for the perfect lattice as it is at 0 K, whether or not that survives to this temperature.", "The force constants were fitted to the forces in 70 randomly displaced supercells, with Born charges found by perturbation theory with PBEsol+U, on the crystal as relaxed in that, with a U of 3.5 eV on Pd.", "The forces are those of the antiferromagnetic state that was calculated, at 0 K. Heat that the spins carry is left out, and so is their scattering of phonons. That scattering would lower the lattice's part, above all where the spins are disordered. In our test at 300 K, MnF₂, MnO and MnTe, and NiO and Fe₂O₃ with a U, came out at 0.7 to 1.4 times their measured conductivities, but Cr₂O₃ at 3.4 times.", "The strongest bonds set the cubic forces' share, which says little of a loosely held atom.", "The carriers' medians are weighted by the heat that each mode carries, and that of the free path needn't be the product of the other two. These medians follow whichever modes still carry the heat, so more scattering can raise them.", "Branches are counted from the lowest at each wavevector.", "The phonons' mesh has 1,089 wavevectors, and a listed mode's share of the heat is that of all its equivalent wavevectors together. The modes nearest Γ also stand for the longer waves that the mesh misses, so their shares, and those of the lowest frequencies, depend on the mesh.", "Tunnelling between branches is in the conductivity, and is left out of the shares of the heat and of the medians.", "The heat capacity and the diffusivity too are the vibrations' alone.", "Wavevectors q are in the reciprocal axes of the conventional cell.", "The remaining notes are on the crystal's structure and ground state.", "r²SCAN can choose the wrong magnetic order, or give one to a crystal that really has none."], "caution": "The crystal's structure or ground state is in some doubt; see the notes after the results.", "structure": {"cell": {"a": 4.931, "c": 16.272}, "sites": [["Ca", "3a", 0, 0, 0], ["Pd", "3b", 0, 0, 0.5], ["C", "6c", 0, 0, 0.245], ["O", "18f", 0.0064, 0.2638, 0.2461]], "relaxed_in": "r²SCAN", "starting_structure": "a calculated one from the Alexandria database"}, "values": {"conductivity_W_per_m_K": 5.6, "conductivity_by_axis_W_per_m_K": {"a": 5.8, "b": 5.8, "c": 5.0}, "isotopically_pure_conductivity_W_per_m_K": 5.6, "conductivity_in_100_nm_grains_W_per_m_K": 4.0, "conductivity_by_axis_within_one_100_nm_grain_W_per_m_K": {"a": 4.3, "b": 4.3, "c": 3.4}, "frequency_below_which_heat_is_carried_in_100_nm_grains_cm-1": {"50%": 79, "90%": 186}, "percent_of_heat_by_the_lowest_three_branches_in_100_nm_grains": 76, "lattice_thermal_diffusivity_mm2_per_s": 2.4, "isochoric_heat_capacity_MJ_per_m3_K": 2.31, "heat_carriers": {"median_free_path_nm": 31, "median_speed_km_per_s": 3.2, "median_lifetime_ps": 8.2, "percent_of_heat_capacity_that_carries_half_the_heat": 1.1}, "frequency_below_which_heat_is_carried_cm-1": {"50%": 65, "90%": 168}, "percent_of_heat_by_frequency_cm-1": {"0 to 25": 4, "25 to 50": 30, "50 to 75": 24, "75 to 100": 17, "100 to 125": 7, "125 to 150": 4, "150 to 175": 4, "175 to 200": 4, "200 to 225": 2, "over 225": 3}, "percent_of_heat_by_branch": {"1": 24, "2": 30, "3": 28, "4": 3, "5": 2, "6": 2, "7 to 30": 11}, "modes_that_carry_the_most_heat": [{"branch": 3, "at": "q = (1/11, 0, 0)", "equivalent_wavevectors": 6, "frequency_cm-1": 49, "speed_km_per_s": 6.8, "lifetime_ps": 18, "percent_of_heat": 5.7}, {"branch": 2, "at": "q = (1/11, 0, 0)", "equivalent_wavevectors": 6, "frequency_cm-1": 26, "speed_km_per_s": 4.2, "lifetime_ps": 40, "percent_of_heat": 4.8}, {"branch": 3, "at": "q = (0, 0, 1/3)", "equivalent_wavevectors": 2, "frequency_cm-1": 35, "speed_km_per_s": 5.0, "lifetime_ps": 63, "percent_of_heat": 3.7}, {"branch": 3, "at": "q = (0, 1/11, 1/3)", "equivalent_wavevectors": 6, "frequency_cm-1": 55, "speed_km_per_s": 5.4, "lifetime_ps": 17, "percent_of_heat": 2.9}, {"branch": 3, "at": "q = (1/11, 0, 1/3)", "equivalent_wavevectors": 6, "frequency_cm-1": 66, "speed_km_per_s": 6.3, "lifetime_ps": 10, "percent_of_heat": 2.4}, {"branch": 2, "at": "q = (1/11, 0, 1/3)", "equivalent_wavevectors": 6, "frequency_cm-1": 26, "speed_km_per_s": 2.9, "lifetime_ps": 44, "percent_of_heat": 2.1}, {"branch": 1, "at": "q = (0, 1/11, 1/3)", "equivalent_wavevectors": 6, "frequency_cm-1": 29, "speed_km_per_s": 3.5, "lifetime_ps": 28, "percent_of_heat": 2.0}, {"branch": 1, "at": "q = (1/11, 0, 0)", "equivalent_wavevectors": 6, "frequency_cm-1": 21, "speed_km_per_s": 3.6, "lifetime_ps": 21, "percent_of_heat": 1.9}], "heat_capacity_weighted_anharmonic_linewidth_percent_of_frequency": 1.9, "cubic_forces_at_classical_thermal_displacements_percent_of_harmonic": 14, "four_phonon_percent_of_heat_carrying_phonons_scattering": 15, "tunnelling_percent_of_conductivity": 5}, "ground_state": {"method": "r²SCAN", "program": "dft", "energy_above_hull_meV_per_atom": 45, "magnetic_order": "antiferromagnetic", "kind_of_order_is_decided_in_this_method": false}, "notes_on_the_results": {"notes": ["The conductivity would be 19% higher without four-phonon scattering, and unchanged in the relaxation-time approximation.", "Our own correction for the longest sound waves, which phono3py's mesh samples poorly, gives 12% of the conductivity.", "The grains' walls are taken to scatter every phonon. The conductivity in grains includes 0.29 W/(m K) of tunnelling, which was calculated again with the walls' scattering added to the modes' widths. The values by axis within one grain include tunnelling.", "Tunnelling isn't calculated again for the mean values without four-phonon scattering and with one isotope of each element, but is held at 0.29 W/(m K).", "By the fitted force constants, the lowest optical mode at Γ is 135 cm⁻¹, with 71% of its kinetic energy on O and 20% on Ca; and the lowest mode of the waves that double the cell, at q = (0, 1/2, 1), is 75 cm⁻¹, with 56% of its kinetic energy on Pd, 23% on O and 18% on Ca. A mode can be low because its atoms are heavy, so these shares needn't show which atom is held most loosely.", "A separate calculation of its harmonic spectrum, by frozen waves, found no imaginary mode at its own wavevectors.", "The remaining notes are on the crystal's structure and ground state.", "The magnetic order is undecided, since the lowest states are too close to rank with confidence.", "The gap depends on the order: in r²SCAN and on the same k-points, another state, with a net moment of 2.0 μB per formula unit, has a gap that is 0.11 eV narrower.", "Without a U, the gap in r²SCAN of a compound with moments on an open d shell can be several times too narrow."]}, "run_times": {"this_property": ["Drawing of randomly displaced supercells: 2 s on 4 vCPUs (AMD EPYC).", "r²SCAN single point, 74 runs (spin-polarised): from 11 s (60 atoms, 2×2×2 k-mesh) to 47 s (100 atoms, 12 k-points) on 16 vCPUs (AMD EPYC), summing to 35 min.", "PBEsol+U single point (20 atoms, 49 k-points, spin-polarised): 10 s on 4 vCPUs (AMD EPYC).", "PBEsol+U single point (20 atoms, 242 k-points, spin-polarised): 11 s on 16 vCPUs (AMD EPYC).", "PBEsol+U relaxation (20 atoms, 49 k-points, spin-polarised, 6 steps): 9 s on 16 vCPUs (AMD EPYC).", "PBEsol+U single point with band energies, 2 runs (20 atoms, 242 k-points, spin-polarised): 16 s (bands at 38 k-points) and 19 s (bands at 70 k-points) on 16 vCPUs (AMD EPYC).", "PBEsol+U DFPT permittivity and Born charges with their ground state (20 atoms, 98 k-points, further k-points of its own for the field's response, spin-polarised): 25 s on 16 vCPUs (AMD EPYC).", "phono3py and FourPhonon, phonon Boltzmann transport with three-phonon scattering and randomly sampled four-phonon processes, after a fit of force constants to given forces (10 atoms, 1,089 three-phonon q-points): 3.7 min on 16 vCPUs (Intel Xeon).", "Together these used 11 vCPU-hours."]}}